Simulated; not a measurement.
{"material": "Hf0.5Zr0.5O2 with Er on 18.8% of the cation sites and compensating vacancies on 4.69% of the O sites, stress-free", "series": ["Hf0.5Zr0.5O2 with 6 X on cation sites and 3 anion vacancies, in a cell of 32 formula units, stress-free: the element X changes", "Hf0.5Zr0.5O2 with 2n Er on cation sites and n anion vacancies, in a cell of 32 formula units, stress-free: the number n changes", "Fluorite oxides with 6 Er on cation sites and 3 anion vacancies, in a cell of 32 formula units, stress-free: the host changes"], "method": "Plane-wave PAW DFT in our DFT code, with static nuclei, in a neutral periodic cell of 32 formula units, Hf13Zr13Er6O61. Structures were searched with the learned potential PET-MAD, which also proposed the steps, and relaxed on r²SCAN+rVV10's forces at the k-point (¼, ¼, ¼). Values in r²SCAN, PBEsol and LDA are each relaxed again in that functional, on its own lattice, and HSE06's are single points on the r²SCAN+rVV10 structures. Energies, gaps and charges are taken on four k-points that include Γ, after a search for lower electronic states, which also tries spin in the main method, and in the others if the gap is narrow. A gap is between the last filled and the first empty level there, a defect's included. The smooth cutoff is centred at 570 eV, or 510 eV in HSE06. The cell's edges are free and its angles held. The polar phase's long axis is a, its polar and spacer layers alternate along b, and its polar axis is c. Space groups are those of the pure oxides. The starting state was tested for a plateau by relaxing its atoms further, towards 0.001 eV/Å, and then its cell if they moved, and any fall of over 0.5 meV per formula unit was kept. The reversed states and any minimum on a route weren't tested so. The cations are in one fixed quasi-random arrangement. The 4f shell of Er is held in the core. Coordinations are Hoppe's effective ones, with their weighted bond lengths. The dopants' and vacancies' sites aren't searched again in the reversed state, so it can differ in energy. Uniform reversal is a climbing elastic band on which the rows of anions along c are held in step, as is the ions' net shift along a and b. The atoms are otherwise free. A barrier is its top over the starting state. That top wasn't tested for a second unstable direction, so a lower way may lie beside it. The polarisation is half the charge that a reversal moves along c, by Berry phases. Those phases, and the images' and the reversed state's energies, are at (¼, ¼, ¼). The steepest slope is the field along c at which the band's own path would run downhill throughout. Nothing is relaxed in a field, so it only estimates the intrinsic coercive field. Real films switch by nuclei and moving walls, at lower fields.", "known_errors": ["The checks against measurements give mean differences, for r²SCAN+rVV10 unless another method is named. Our marks were set beforehand. A value's is in brackets, and changes between compositions or stresses have to be within 50% of their size, with 80% going the right way.", "The polarisation by the tetragonal route, against spontaneous ones inferred from Y-doped HfO2 films: 12% off on 3 values (mark 20%). This met our marks.", "That polarisation, against √3 times the remanent one of (111) HfO2 films with Ce, Y or Zr: 2.1 times as large on 5 values (mark 20%); the changes are 46% off; 2 of 2 go the right way. This missed our marks. A remanent value counts only the part of a film that is polar and switches.", "The steepest slope of a uniform reversal's energy against its polarisation, on the route where it's least, against the coercive fields along c of (111) HfO2 films with Ce, Y or Zr: 7.7 times as large on 5 values (mark 50%). This missed our marks. Films switch by nuclei and moving walls.", "Barriers have no measured values. Other dopants weren't checked, nor the effects of vacancies or strain.", "VASP's r²SCAN+rVV10 differs by 4% on 22 barriers (of 74 meV per formula unit on average).", "In undoped crystals, on 24 barriers (of 106 meV per formula unit on average), the differences from the RPA are 5% for r²SCAN+rVV10, 7% for r²SCAN, 5% for PBEsol, 9% for LDA and 12% for HSE06.", "The free path is searched twice, the second time harder, and the lower sound one is kept. ", "Our DFT code warns that the Berry phases' mesh is coarse, but 2×2×4 k-points changed 15 polarisations by 0.3% at most.", "Another quasi-random arrangement of the dopants changed 48 uniform barriers by 11% on average, and 37 meV per formula unit at most."], "doubts": ["Some of these results are doubtful; see the notes after them."], "starting_state": {"r²SCAN+rVV10": {"a_b_c_A": [5.236, 5.117, 5.121], "volume_per_cation_site_A3": 34.3, "by_element": {"Er": {"coordination": 6.6, "bond_A": 2.266, "bader_charge_e": 2.21}, "Hf": {"coordination": 6.4, "bond_A": 2.122, "bader_charge_e": 2.71}, "Zr": {"coordination": 6.5, "bond_A": 2.142, "bader_charge_e": 2.68}, "O": {"coordination": 3.4, "bond_A": 2.15, "bader_charge_e": -1.37}}, "mean_anion_shifts_from_fluorite_A": {"tetragonal_along_a": 0.27, "polar_along_c": 0.205, "antipolar_along_c": 0.196}}, "gap_eV": {"r²SCAN+rVV10": 4.28, "HSE06": 5.37}}, "uniform_reversal": {"by the tetragonal structure": {"motion": "The threefold oxygens go back through their fluorite sites, and the same layers end polar.", "no_band_to_a_reversed_state": "In r²SCAN+rVV10 the reversed state distorted past our own limits for counting it as that phase, or changed its variant. It ended 0.35 Å rms from the pure polar phase, with 6 atoms over 0.7 Å from its sites, and 37% of the way to the antipolar phase.", "r²SCAN+rVV10": {"tetragonal_minimum": "a distorted one, in which only 55% of the Hf and Zr that could have eight bonds keep them", "anions'_mean_travel_against_the_cations_A": 0.237, "effective_charge_of_an_anion_over_that_travel_e": -2.0, "images": {"charge_switched_uC_per_cm2": [0.0, 5.6, 11.7, 19.9, 28.5, 36.2, 42.2], "energy_meV_per_formula_unit": [0.0, 2.8, 5.1, -0.5, -15.7, -34.6, -43.0], "largest_force_left_eV_per_A": 0.04}}, "top": {"r²SCAN+rVV10": {"a_b_c_A": [5.22, 5.122, 5.125], "volume_per_cation_site_A3": 34.25, "by_element": {"Er": {"coordination": 6.7, "bond_A": 2.274, "bader_charge_e": 2.21}, "Hf": {"coordination": 6.3, "bond_A": 2.12, "bader_charge_e": 2.72}, "Zr": {"coordination": 6.4, "bond_A": 2.14, "bader_charge_e": 2.69}, "O": {"coordination": 3.4, "bond_A": 2.151, "bader_charge_e": -1.37}}, "mean_anion_shifts_from_fluorite_A": {"tetragonal_along_a": 0.239, "polar_along_c": 0.135, "antipolar_along_c": 0.124}}, "gap_eV": {"r²SCAN+rVV10": 4.29, "HSE06": 5.38}}}, "with the layers changing roles": {"motion": "The spacer layers turn polar as the polar ones turn into spacers. Halfway is the Pbcn structure, or the tetragonal one where the antipolar shift vanishes.", "no_band_to_a_reversed_state": "In r²SCAN+rVV10 the reversed state relaxed to a structure nearer to the tetragonal phase. It ended 0.30 Å rms from the pure tetragonal phase, with 2 atoms over 0.7 Å from its sites, and 19% of the way to the antipolar phase."}, "across the cation planes": {"motion": "The threefold oxygens go on through a plane of cations, by the Pbcm structure. That moves charge the opposite way to the other two routes.", "no_band_to_a_reversed_state": "In r²SCAN+rVV10 the reversed state relaxed to a structure nearer to the tetragonal phase. It ended 0.36 Å rms from the pure tetragonal phase, with 7 atoms over 0.7 Å from its sites, and 46% of the way to the polar phase."}}, "notes_on_the_results": {"doubts": ["The cell that is listed as the polar phase is strongly distorted, and lies 25% of the way to the antipolar phase. The other energies count from it.", "Of two searches for the stress-free polar phase, before any neutral vacancy was added, the less distorted cell was kept, which lay 25% of the way to another phase or variant. The other, at 38%, was 22 meV per formula unit lower in r²SCAN+rVV10."]}, "run_times": ["tighter r²SCAN+rVV10 relaxations of the phases in our DFT code, 12 runs (93 atoms): 50 to 304 s each on 8 vCPUs (AMD EPYC, Intel Xeon).", "one route's r²SCAN+rVV10 relaxations and elastic bands in our DFT code, with starts and steps from PET-MAD, 3 runs (93 atoms): 488 to 1,208 s each on 8 vCPUs (AMD EPYC).", "r²SCAN+rVV10 single points in our DFT code, with a search for lower electronic states and Bader charges (93 atoms): 537 s on 16 vCPUs (AMD EPYC).", "the phases, bands and saddle relaxed again in r²SCAN, in our DFT code, with steps from PET-MAD (93 atoms): 165 s on 8 vCPUs (AMD EPYC).", "tighter r²SCAN relaxations of the phases in our DFT code (93 atoms): 321 s on 8 vCPUs (Intel Xeon).", "r²SCAN single points in our DFT code, with a search for lower electronic states (93 atoms): 118 s on 16 vCPUs (AMD EPYC).", "the phases, bands and saddle relaxed again in PBEsol, in our DFT code, with steps from PET-MAD (93 atoms): 227 s on 8 vCPUs (AMD EPYC).", "tighter PBEsol relaxations of the phases in our DFT code (93 atoms): 150 s on 8 vCPUs (AMD EPYC).", "PBEsol single points in our DFT code, with a search for lower electronic states (93 atoms): 136 s on 16 vCPUs (AMD EPYC).", "the phases, bands and saddle relaxed again in LDA, in our DFT code, with steps from PET-MAD (93 atoms): 160 s on 8 vCPUs (AMD EPYC).", "tighter LDA relaxations of the phases in our DFT code (93 atoms): 595 s on 8 vCPUs (Intel Xeon).", "LDA single points in our DFT code, with a search for lower electronic states (93 atoms): 81 s on 16 vCPUs (AMD EPYC).", "HSE06 single points in our DFT code, with a search for lower electronic states (93 atoms): 45 s on one H200.", "r²SCAN+rVV10 single points in our DFT code, with a search for lower electronic states and Berry phases (93 atoms): 263 s on 16 vCPUs (AMD EPYC).", "r²SCAN+rVV10 single points in our DFT code, with a search for lower electronic states, 2 runs (93 atoms): 89 to 92 s each on 16 vCPUs (AMD EPYC)."]}